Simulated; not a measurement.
{"formula": "K2GeSe3", "space_group": "P-1", "property": "point defect", "of": {"defect": "Ge vacancy"}, "method": {"name": "r²SCAN+rVV10 supercell at one k-point, searched from several starting structures in PBEsol, corrected for its size, and set against HSE06's band edges", "program": "VASP 6.6.1, with our DFT code for the band edges and the permittivity, and pydefect 0.10.1 for the correction", "known_error": "This sort of defect wasn't checked systematically, but donors' levels deeper than 0.1 eV were 0.4 eV from measured ones on average, and anion vacancies' 0.6 eV; formation energies were 0.5 eV off for Schottky and Frenkel pairs, nearly all in halides, and a like calculation of neutral oxygen vacancies was 0.8 eV off."}, "notes": ["Charges from +2 to −4 were calculated, in a supercell of 48 atoms whose images lie 11.6 Å apart. There, at one mean-value k-point, away from Γ, VASP relaxed 55 defect structures with PBEsol, and then, with r²SCAN+rVV10, the best at each charge that the defect held. A relaxation stops, often at its first step in the second functional, once it is predicted to gain under 4 meV more in the first or 8 meV in the second, and that gain is counted. One that runs out of steps may have up to 50 meV left. The size correction (after Kumagai and Oba) uses a static permittivity of 6.7 to 8.1 by axis.", "The remaining notes are on the crystal's structure and ground state.", "The gap in r²SCAN+rVV10 is typically 20 to 30% too narrow, by our tests."], "caution": "Some of these results are doubtful; see the notes after them.", "structure": {"cell": {"a": 6.811, "b": 7.371, "c": 8.497, "alpha": 74.47, "beta": 72.64, "gamma": 66.77}, "sites": [["K", "2i", 0.1004, 0.2023, 0.1176], ["K", "2i", 0.3563, 0.5368, 0.3146], ["Ge", "2i", 0.3594, 0.0596, 0.6872], ["Se", "2i", 0.1564, 0.3874, 0.716], ["Se", "2i", 0.2761, 0.9552, 0.4705], ["Se", "2i", 0.3708, 0.8132, 0.921]], "relaxed_in": "r²SCAN+rVV10", "starting_structure": "a calculated one from the Materials Project"}, "values": {"host_band_gap_eV": 2.67, "stable_charges": [2, 1, 0, -2], "transition_levels": [{"charges": "+2/+1", "above_valence_band_eV": 0.5, "below_conduction_band_eV": 2.17}, {"charges": "+1/0", "above_valence_band_eV": 0.67, "below_conduction_band_eV": 2.0}, {"charges": "0/-2", "above_valence_band_eV": 2.13, "below_conduction_band_eV": 0.53}], "formation_energy_with_fermi_level_at_valence_band_top_eV": {"+2": -0.13, "+1": 0.36, "0": 1.03, "-1": 3.29, "-2": 5.29, "-3": 8.78}, "formation_energy_with_fermi_level_in_mid_gap_eV": 1.03, "growth_for_these_energies": {"favours_the_defect": "most", "chemical_potentials_from_elements_at_0_K_eV": {"Ge": -1.13}, "in_equilibrium_with": ["solid K₄GeSe₄ from the Materials Project", "solid K₂GeSe₄ from the Materials Project"]}, "opposite_growth": {"chemical_potentials_from_elements_at_0_K_eV": {"Ge": -0.14}, "in_equilibrium_with": ["solid K₄Ge₃Se₈ (structure by analogy)", "solid K₄Ge₂Se₅ (structure by analogy)"], "adds_to_formation_energy_eV": 0.99}, "unpaired_electrons": {"+2": 0, "+1": 1, "0": 0, "-2": 0}, "capture_of_a_carrier": {"charge_before": 1, "captures": "electron", "zero_phonon_line_eV": 2.0, "relaxation_energy_eV": 0.71, "mean_phonon_energy_meV": null, "huang_rhys_factor": null, "classical_barrier_to_nonradiative_capture_eV": null, "emission_peak_if_radiative_eV": 1.28, "emission_width_at_300_K_eV": 0.46}}, "ground_state": {"method": "r²SCAN+rVV10", "program": "our DFT code", "energy_above_hull_meV_per_atom": 0, "magnetic_order": "none"}, "notes_on_the_results": {"notes": ["Aligned by the mean electrostatic potential, HSE06's valence-band top lies 0.32 eV below r²SCAN+rVV10's, and its conduction-band bottom 0.32 eV above r²SCAN+rVV10's, whose gap is 2.03 eV with the supercell's settings. Unless it is said below, a deep level stays put while those edges move, so its depth changes by that edge's shift.", "The level (0/−2) takes more than one electron at once (negative U), and there the charge −1 lies 0.12 eV higher.", "At a charge of −2, its 4 nearest Se (at first 2.30 to 2.46 Å away) move by up to 0.4 Å outwards and 0.5 Å inwards, and two Se have formed a bond of 2.43 Å. At a charge of 0, one Se atom nearby moves 1.9 Å, into the empty site, and then has 2 Se at 2.35 Å. At a charge of +1, with one unpaired electron and 84% of the atoms' spin on three Se, one Se atom nearby moves 2.4 Å, into the empty site, and then has 2 Se at 2.30 to 2.38 Å. At a charge of +2, one Se atom nearby moves 2.4 Å, into the empty site, and then has 2 Se at 2.38 Å, while one other Se atom moves 1.8 Å, and 4 atoms have between them formed 3 Se–Se bonds of 2.37 Å.", "At a charge of +1 the defect can capture an electron from the conduction-band bottom, which frees 2.00 eV. The atoms then rearrange, by 29.6 amu^½ Å in mass-weighted distance, and give 0.71 eV to phonons, so the emission peaks at 1.28 eV. Of that relaxation, 0.19 eV is the correction for the cell's size, mostly for the ions' polarisation beyond it. The motion and its forces are only those within the cell. An atom moves by 1.5 Å or more, so that distance is too long if a like site lies nearer. By the forces that set off that motion, the phonons' mean energy is 15 meV, and so the Huang–Rhys factor is 47. That makes the band 0.25 eV wide at half its height in the cold, and 0.46 eV at 300 K. The two states' parabolas cross 0.58 eV up, which is the classical barrier to capture without light. Any error in HSE06's gap passes into these energies. One pair of parabolas doesn't describe so long a move, so the phonons' energy, the Huang–Rhys factor and the barrier can't be trusted. The electron is taken from its band's edge, though by this method it first traps itself in this crystal, by 0.30 eV, which would lower the zero-phonon line by as much. In our tests in GaN, this method's emission peaks were 0.15 to 0.9 eV too low.", "At a charge of +2 at least one starting structure didn't settle, or rearranged the whole cell, and is left out. At a charge of −2 or above, the vacancy's holes can bond the anions around it in many ways. So further starting structures brought those anions together, or moved one towards the empty site. The most promising new structures, if any, were also relaxed in r²SCAN+rVV10, and count where it finds them clearly lower. A still lower one isn't ruled out.", "With the Fermi level at the valence-band top, the formation energy is 12.06 eV at a charge of −4. By these runs that charge is never stable, and in a larger cell the defect may not keep it.", "With the Fermi level less than 0.07 eV above the valence-band top, or less than 0.02 eV below the conduction-band bottom, its energy is below zero, so it would form until it had pushed the Fermi level back.", "The size correction reaches 2.5 eV, so the energy at a charge of −3 is less sure. By this method, the last hole at a charge of +2 is bound hardly more deeply, if at all, than one that traps itself in the perfect crystal, which gains 0.38 eV with its self-interaction avoided. So it may belong or pass to the host, and that charge may not be stable. The charge +1 is stable by only 0.08 eV, which is within this method's error, so it may not be stable at all. Only the nearest neighbours are listed, so longer bonds may be left out. HSE06 often makes so wide a gap too narrow, by a few tenths of an eV or, in the widest, by over 2 eV, so levels may lie further from one edge or both than is given, and one just inside the true gap may be missed. The edges' error also passes into the formation energies of charged states, and of those with a shallow or localised carrier."]}, "run_times": {"this_property": ["Our DFT code, r²SCAN single point, 2 runs (12 atoms): 11 s (36 k-points) and 33 s (120 k-points) on 4 vCPUs (Intel Xeon 6975P-C).", "Our DFT code, r²SCAN single point with band energies, 2 runs (12 atoms): 13 s (60 k-points, bands at 4 k-points) and 25 s (36 k-points, bands at 106 k-points) on 4 vCPUs.", "Our DFT code, r²SCAN single point with band energies, 2 runs (12 atoms, 36 k-points): 9 s (bands at 45 k-points) and 24 s (bands at 53 k-points) on 16 vCPUs (AMD EPYC).", "Our DFT code, HSE06 single point with band energies (12 atoms, 36 k-points, bands at 3 k-points): 1.9 min on 32 vCPUs (AMD EPYC).", "Our DFT code, r²SCAN DFPT Γ-point phonons, permittivity and Born charges with their ground state (12 atoms, 48 k-points, further k-points of its own for the field's response): 46 s on 16 vCPUs (AMD EPYC).", "pydefect, finite-size charge corrections, 50 runs: 2 to 3 s each on 4 vCPUs, summing to 1.8 min.", "Its runs, timed or not, include those on the perfect crystal, and any on an element, but not those behind its hull of competing phases."]}}